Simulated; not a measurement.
{"formula": "Co4RuGa5", "space_group": "P4/mmm", "property": "plasma frequency and Fermi velocity", "method": {"name": "r²SCAN", "program": "The DFT code and BoltzTraP2 26.3.1", "known_error": "In our tests on 28 metals, its plasma frequencies missed the measured ones by 13% in the median and were mostly too high, most of all in the magnets Fe and FeSn, at 1.7 and 2.6 times the measured."}, "notes": ["BoltzTraP2 interpolated the bands from 2590 irreducible k-points. The sums over the Fermi surface are at 300 K, without spin–orbit coupling, averaged over magnetic domains. The plasma frequency is Drude's, unscreened. All electrons are taken to have one mean free path λ, which isn't calculated. Correlations that make electrons heavier are left out.", "These are the figures of the magnetic order that is given, and can change much with that order.", "The remaining notes are on the crystal's structure and ground state.", "r²SCAN puts the magnetic metals Cr, Fe and Co too low in energy beside many of their compounds, so one that has been made can seem unstable, most of all where that element is among its competing phases.", "r²SCAN can give a metal moments that are too large, or that the real one lacks, and can choose the wrong order."], "caution": "The crystal's structure or ground state is in some doubt; see the notes after the results.", "structure": {"cell": {"a": 2.912, "c": 14.257}, "sites": [["Co", "2g", 0, 0, 0.2072], ["Co", "2g", 0, 0, 0.4023], ["Ru", "1a", 0, 0, 0], ["Ga", "1d", 0.5, 0.5, 0.5], ["Ga", "2h", 0.5, 0.5, 0.1065], ["Ga", "2h", 0.5, 0.5, 0.3033]], "relaxed_in": "r²SCAN", "starting_structure": "a calculated one from the Alexandria database"}, "values": {"plasma_frequency_eV": 3.47, "rms_fermi_velocity_1e5_m_per_s": 4.67, "resistivity_times_mean_free_path_1e-16_ohm_m2": 20.6, "lowest_plasma_frequency_eV": 2.92, "highest_plasma_frequency_eV": 3.71, "resistivity_times_mean_free_path_along_best_axis_1e-16_ohm_m2": 17.8, "resistivity_times_mean_free_path_along_worst_axis_1e-16_ohm_m2": 30.2}, "ground_state": {"method": "r²SCAN", "program": "dft", "energy_above_hull_meV_per_atom": 34, "magnetic_order": "antiferromagnetic"}, "notes_on_the_results": {"notes": ["The plasma frequency is 3.71 eV in the ab plane and 2.92 along c, with a root mean square of 3.47. On their own k-mesh, these sums have 0.26 states per eV and atom at the Fermi level.", "The resistivity times λ is 17.8 × 10⁻¹⁶ Ω m² in the ab plane and 30.2 along c, with a harmonic mean of 20.6.", "The remaining notes are on the crystal's structure and ground state.", "In its magnetic order, a distortion strains the crystal by up to 1.5%, which is averaged out in the structure that is given."]}, "run_times": {"this_property": ["r²SCAN single point with band energies, 18 runs (20 atoms, 392 k-points, spin-polarised): from 52 s (bands at 72 k-points) to 3.1 min (bands at 370 k-points) on 16 vCPUs, summing to 35 min.", "BoltzTraP2, band interpolation and Boltzmann transport, 5 runs (20 atoms, 22 bands): from 4 s (72 irreducible k-points) to 44 s (2,590 irreducible k-points) on 4 vCPUs (AMD EPYC), summing to 71 s.", "Together these used 9.5 vCPU-hours."]}}